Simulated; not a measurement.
{"formula": "SrBi2Ta2O9", "space_group": "Cmc2_1", "property": "a dopant's or impurity's charge states, levels and formation energy", "of": {"defect": "Si on Bi's site"}, "series": ["Guests on Bi's site in SrBi2Ta2O9 (Cmc2_1)", "Si on Bi's site in different crystals"], "results": {"r²SCAN": {"method": {"name": "r²SCAN supercell at one k-point, searched from several starting structures in PBEsol, corrected for its size, and set against HSE06's band edges, with the energies of the states that are stable or nearly so from a larger supercell of 252 atoms", "program": "VASP 6.6.1 for the supercells and the alignment of the band edges, and our DFT code for the host's permittivities, gap in HSE06 and competing phases, with our own scripts for the search, the relaxations and the size correction", "known_error": "As it's run here, 23 levels of single acceptors were 0.20 eV from measured ones on average, or 48% of their mean depth, and mostly too deep. It gave no value for 1 more, which may be the harder ones. The tests of the method as it's run here weren't blind: the calculation, and our rules for which values count, were refined after results on those cases had been seen, though nothing was fitted to them. With earlier builds and no larger supercell, a blind test missed our pass mark on 15 acceptors, whose depths were 0.20 eV from measured ones on average (75% of the mean depth), and mostly too large. Formation energies were checked only for 8 interstitial 3d metals in Si, and were 0.43 eV (16%) from measured ones on average, and mostly too low.", "formation_energies": "They are VASP's, all lowered by 0.16 eV, which is our DFT code's difference from it on single points at a charge of +1, each with its own elements. That is because VASP's PAW files here are lighter."}, "values": {"host_band_gap_in_HSE06_eV": 3.77, "stable_charges": [1, 0], "transition_levels": [{"charges": "+1/0", "rests_on": "a hydrogen-like model with r²SCAN's band mass", "above_valence_band_eV": 3.77, "below_conduction_band_eV": 0.0, "kind": "shallow donor"}], "formation_energy_with_fermi_level_at_valence_band_top_eV": {"+1": -0.57, "0": 3.19}, "formation_energy_with_fermi_level_in_mid_gap_eV": 1.31, "growth_for_these_energies": {"favours_the_defect": "most", "chemical_potentials_from_elements_at_0_K_eV": {"Si": -4.79, "Bi": 0.0}, "in_equilibrium_with": ["elemental Bi", "solid Bi₄Si₃O₁₂ from the Materials Project", "solid SrTa₂O₆ from the Materials Project"]}}, "bader_charges": {"method": "Bader's partition of r²SCAN's density in our DFT code, on VASP's structures and spins, in units of e. They are usually much smaller than formal charges.", "by_the_cell's_charge": {"+1": {"guest": 3.29, "atom_that_it_replaces": 1.98, "nearest_neighbours": [{"element": "O", "count": 4, "mean_charge": -1.49, "in_the_perfect_crystal": -1.23}]}}}, "second_code": {"method": "Our DFT code repeated the stable states in r²SCAN as single points on VASP's structures and spins, with its own PAW files and its own energies of the elements. It then searched each for a lower electronic state, with the spin free and the atoms held. The structures, the band edges, any change in a larger supercell and any hydrogen-like estimate are taken from the first calculation, so those aren't checked.", "formation_energy_from_the_elements_in_mid_gap": {"VASP_eV": -3.32, "dft_eV": -3.48, "difference_as_percent": -4.9}, "search_by_charge": {"+1": "It found no state more than 0.05 eV lower."}}}, "HSE06": {"method": {"name": "HSE06 supercell at one k-point, with the atoms relaxed from where r²SCAN left them after a search in PBEsol, and corrected for its size, with r²SCAN's changes of energy in a larger supercell of 252 atoms", "program": "Our DFT code, after the semilocal runs in VASP 6.6.1, with our own scripts for the search, the relaxations and the size correction", "known_error": "As it's run here, 22 levels of single acceptors were 0.12 eV from measured ones on average, or 29% of their mean depth. It gave no value for 2 more, which may be the harder ones. The tests of the method as it's run here weren't blind: the calculation, and our rules for which values count, were refined after results on those cases had been seen, though nothing was fitted to them."}, "values": {"host_band_gap_eV": 3.76, "stable_charges": [1, 0], "transition_levels": [{"charges": "+1/0", "rests_on": "a hydrogen-like model with r²SCAN's band mass", "above_valence_band_eV": 3.76, "below_conduction_band_eV": 0.0, "kind": "shallow donor"}]}}, "DD-RSH-CAM": {"method": {"name": "DD-RSH-CAM supercell at one k-point, with the atoms relaxed from where r²SCAN left them after a search in PBEsol, and corrected for its size, with r²SCAN's changes of energy in a larger supercell of 252 atoms", "program": "Our DFT code, after the semilocal runs in VASP 6.6.1, with our own scripts for the search, the relaxations and the size correction", "known_error": "As it's run here, 20 levels of single acceptors were 0.53 eV from measured ones on average, or 122% of their mean depth, and mostly too deep. We count that as a miss. It gave no value for 4 more, which may be the harder ones. The tests of the method as it's run here weren't blind: the calculation, and our rules for which values count, were refined after results on those cases had been seen, though nothing was fitted to them."}, "values": {"host_band_gap_eV": 4.43, "stable_charges": [1, 0], "transition_levels": [{"charges": "+1/0", "rests_on": "a hydrogen-like model with r²SCAN's band mass", "above_valence_band_eV": 4.43, "below_conduction_band_eV": 0.0, "kind": "shallow donor"}]}}}, "agreement": "The functionals r²SCAN, HSE06 and DD-RSH-CAM agree that this defect can turn positive (a donor level), and that it is stable at a charge of +1 and 0. A level counts here however deep it is, and needn't dope the crystal. The one level that can be compared is (+1/0): r²SCAN, HSE06 and DD-RSH-CAM make it shallow by the same hydrogen-like model, and differ by under 1% of the gap. These results aren't independent: the hybrids start from r²SCAN's structures and spins, or from each other's, and try no other charge, and r²SCAN takes HSE06's band edges.", "formation_energy_from_the_elements_in_mid_gap": {"about": "The guest comes from its element at 0 K, and any atom that it replaces returns to its own, so no compound limits their chemical potentials. The Fermi level is in the middle of HSE06's gap, and each method has its own lowest charge there. The elements have r²SCAN's structures and magnetic orders in each method, but for weak moments and moves worth under 0.05 eV, and any change that r²SCAN found in a larger supercell is added in each. Unless it's noted otherwise, the r²SCAN and rev-vdW-DF2 values are VASP's, shifted by our DFT code's difference from it on single points in r²SCAN. The HSE06 value comes from the same code and supercells as its levels, with no dispersion forces. The rev-vdW-DF2 value comes from single points in VASP on r²SCAN's structures and spins, at each charge within 0.5 eV of the lowest in r²SCAN. HSE06's and rev-vdW-DF2's formation energies haven't been checked against measurements.", "r²SCAN": {"program": "VASP, shifted towards our DFT code", "charge": 1, "energy_eV": -3.48}, "HSE06": {"program": "our DFT code", "charge": 1, "energy_eV": -3.91, "by_charge_with_fermi_level_at_valence_band_top_eV": {"+1": -5.79}}, "rev-vdW-DF2": {"program": "VASP, shifted towards our DFT code", "charge": 1, "energy_eV": -2.88}, "agreement": {"on_the_sign": "they agree", "spread_eV": 1.03, "spread_as_percent_of_the_mean_size": 30}}, "explaining_quantities": {"about": "These are for the first supercell, and the charges that came out stable, except those whose energy is only an estimate. Each functional relaxes from the last one's structure, and stops once it's predicted to gain under 8 meV more (16 in r²SCAN, after its first step), so distances may be a few hundredths of an Å off its own minimum, or still the last one's. One k-point can split bonds that should be equal, by as much as 6% for a soft centre in a narrow gap, and so a splitting of that size doesn't show a real distortion. A guest's move off its site may be false too. Orbitals are Kohn–Sham ones at the supercell's one k-point, which misses the band edges, and count from that functional's own valence-band top with no correction for the cell's charge, so they aren't transition levels. The nearest atoms needn't all be bonded.", "host_band_edges_on_r²SCAN's_structure_with_the_mean_potentials_aligned": {"r²SCAN": {"valence_band_top_eV": 0.0, "conduction_band_bottom_eV": 2.92}, "HSE06": {"valence_band_top_eV": -0.57, "conduction_band_bottom_eV": 3.2}}, "host_static_permittivity_in_r²SCAN_principal_values": [65.8, 75.7, 85.4], "r²SCAN": {"moments_and_shares": "within VASP's atomic spheres", "nearest_atoms_of_the_replaced_atom_Å": {"O": [2.18, 2.27, 2.32, 2.46, 2.53, 2.61]}, "by_charge": {"+1": {"nearest_atoms_Å": {"O": [1.64, 1.65, 1.65, 1.67, 2.61], "Bi": [3.12]}, "guest_off_its_site_Å": 1.8, "largest_move_of_a_host_atom_Å": 0.5, "the_cell's_moment_μB": 0, "highest_filled_orbital": {"eV": 0.0, "percent_on_the_guest": 0}, "lowest_empty_orbital": {"eV": 3.26, "percent_on_the_guest": 0}}}}, "HSE06": {"moments_and_shares": "Hirshfeld's and Voronoi's, in our DFT code", "nearest_atoms_of_the_replaced_atom_Å": {"O": [2.13, 2.23, 2.31, 2.39, 2.55]}, "by_charge": {"+1": {"nearest_atoms_Å": {"O": [1.62, 1.64, 1.65, 1.67, 2.73]}, "guest_off_its_site_Å": 1.84, "largest_move_of_a_host_atom_Å": 0.51, "the_cell's_moment_μB": 0, "highest_filled_orbital": {"eV": -0.01, "percent_on_the_guest": 0}, "lowest_empty_orbital": {"eV": 4.14, "percent_on_the_guest": 0}}}}, "DD-RSH-CAM": {"moments_and_shares": "Hirshfeld's and Voronoi's, in our DFT code", "nearest_atoms_of_the_replaced_atom_Å": {"O": [2.11, 2.2, 2.31, 2.34, 2.57]}, "by_charge": {"+1": {"nearest_atoms_Å": {"O": [1.61, 1.63, 1.63, 1.65, 2.79]}, "guest_off_its_site_Å": 1.89, "largest_move_of_a_host_atom_Å": 0.59, "the_cell's_moment_μB": 0, "highest_filled_orbital": {"eV": 0.01, "percent_on_the_guest": 0}, "lowest_empty_orbital": {"eV": 4.82, "percent_on_the_guest": 0}}}}}, "structure": {"host": {"relaxed_in": "r²SCAN", "relaxed_by": "our DFT code", "cell": {"a": 25.143, "b": 5.553, "c": 5.558}, "sites": [["Sr", "4a", 0, 0.2478, 0], ["Bi", "8b", 0.1999, 0.2819, 0.0875], ["Ta", "8b", 0.0833, 0.2521, 0.4973], ["O", "4a", 0, 0.2068, 0.4833], ["O", "8b", 0.0675, 0.4914, 0.7453], ["O", "8b", 0.0836, 0.0127, 0.2263], ["O", "8b", 0.1567, 0.317, 0.4776], ["O", "8b", 0.2503, 0.0204, 0.2961]], "starting_structure": "a measured one from the Crystallography Open Database"}, "defect_in_r²SCAN": {"supercell_vectors_Å": [[0.0, 0.0, -11.117], [0.0, 11.105, -5.558], [12.571, -2.776, 0.0]], "the_16_nearest_atoms_from_the_guest_by_charge_Å": {"+1": [["O", -0.18, 1.19, 1.11], ["O", -0.42, -1.35, 0.84], ["O", -0.52, 0.65, -1.43], ["O", 1.61, -0.27, -0.36], ["O", -0.23, -1.94, -1.73], ["Bi", 0.99, 2.95, 0.15], ["Bi", 0.7, -3.08, 0.01], ["Bi", 0.88, -0.55, 3.01], ["Bi", 0.82, -0.59, -3.06], ["Ta", 3.64, -0.18, -0.38], ["Bi", -1.71, 2.17, -2.49], ["O", -2.82, 2.41, -0.47], ["O", -2.86, 0.17, 2.61], ["O", 3.61, 1.31, 0.86], ["Bi", -1.74, 2.2, 2.82], ["O", 1.75, -2.69, 2.39]]}}}, "notes": {"on all the methods": ["Charges from +1 to −1 were calculated, in a supercell of 112 atoms whose images lie 11.1 Å apart. There, at one mean-value k-point, away from Γ, VASP relaxed 33 defect structures with PBEsol, and then, with r²SCAN, the best at each charge that the defect held. A relaxation stops, often at its first step in the second functional, once it is predicted to gain under 4 meV more in the first or 8 meV in the second (16 after its first step), and that gain is counted. One that runs out of steps may have up to 50 meV left. The size correction (after Kumagai and Oba) uses a static permittivity of 66 to 85 by axis. Of the structures in PBEsol, 12 began from random distortions, at a charge of +1. Where PBEsol left other forms near the best there, the lowest few were relaxed in r²SCAN too. Last, two in PBEsol began from the best structure of a nearby charge. That stage, with its finds carried to nearby charges, lowered the first supercell's own state by 0.38 eV at +1.", "Only the nearest neighbours are listed, so longer bonds may be left out.", "Every value leaves out spin–orbit coupling, which in r²SCAN narrows the host's gap by 0.02 eV (1%).", "The host was relaxed with its symmetry kept. On a coarser k-mesh that both codes took, VASP's gap with the supercell's PAW files differs from our DFT code's in HSE06 by −0.061 eV (−1.6%), and in DD-RSH-CAM by −0.062 eV (−1.4%). The conduction-band bottom is set by our DFT code's gap, so depths below it from VASP's cells would change by as much against VASP's own.", "DD-RSH-CAM's share of exact exchange comes from the electronic permittivity in r²SCAN, and wasn't made self-consistent. Fitted to the screening in the random-phase approximation on r²SCAN's bands, its inverse range is 1.40 Å⁻¹.", "The search can still miss a lower structure. In 91 settled defects of a random sample, twelve further random starting structures at each charge that they held lowered the least energy at some Fermi level by over 0.1 eV in 11, in r²SCAN's first supercell. The median of those falls was 0.4 eV (17% of the gap), and the largest 1.9 eV. Counting unstable charges too, 27 of 424 states fell by over 0.1 eV. This record's values include no such further random structures.", "At a charge of +1, the stage with random starts replaced the search's earlier state, for a gain of under 0.5 eV. That earlier state didn't go on to any larger supercell or hybrid, where it could be the lower. ", "To scale any error here, 0.1 eV is 2.7% of this crystal's gap in HSE06. The tests and other runs of ours that the methods' notes cite mostly used earlier builds of the programs."], "on r²SCAN": ["Aligned by the mean electrostatic potential, HSE06's valence-band top lies 0.57 eV below r²SCAN's, and its conduction-band bottom 0.28 eV above r²SCAN's, whose gap is 2.92 eV with the supercell's settings. Unless it is said below, a deep level stays put while those edges move, so its depth changes by that edge's shift.", "With r²SCAN, VASP also relaxed the states that are stable or nearly so in a larger supercell, of 252 atoms whose images lie 15.1 Å apart, and corrected them likewise. That changed their energies by 0.00 eV at +1. The results include those changes, while the structures are the first cell's. Any other charge takes the change of the nearest one that was repeated. Counting from the valence-band top, the first cell alone gave (+1/0) shallow, under 0.01 eV from the conduction-band bottom by a hydrogen-like model.", "The level (+1/0) is shallow: no deeper state of its electron was found by a search that began in PBEsol, and a hydrogen-like model with a calculated band mass of 0.54 free-electron masses binds it by under 0.01 eV.", "At a charge of +1, it has 4 O at 1.64 to 1.67 Å, where Bi had 5 O at 2.16 to 2.55 Å (of which 2 O are now 3.73 to 3.88 Å away), and lies 1.8 Å off the site.", "With the Fermi level at the valence-band top, the formation energy is 7.78 eV at a charge of −1. By these runs that charge is never stable, and in a larger cell the defect may not keep it.", "O₂ is taken as no richer than at 1000 K and 1 bar, and all else is at 0 K. With the Fermi level less than 0.57 eV above the valence-band top its energy is below zero, so it would form until it had pushed the Fermi level back.", "In such a compound of Bi and Ta, HSE06's gap may be too wide as well as too narrow, and the levels' depths err with it. The edges' error also passes into the formation energies of charged states, and of those with a shallow or localised carrier.", "The chemical potentials rest on energies at 0 K in r²SCAN, by our DFT code, of the elements, the host and any competing phases, each relaxed within its symmetry and searched for lower magnetic states in small cells. Those phases were picked from lists of known and predicted crystals by earlier calculations and learned potentials' estimates, so one may have been missed. Unmeasured cells that seem to be only the host with a little of the guest weren't counted."], "on HSE06": ["Our DFT code then relaxed the perfect cell and four of the defect's structures in HSE06, on the same lattice. The perfect cell's atoms moved by up to 0.07 Å, which gained 0.29 eV, and the defect's structures were given the same moves beforehand. The valence-band top and the gap of 3.76 eV are HSE06's by our DFT code for the crystal's own cell, whose atoms were relaxed likewise, but on a k-mesh and with its symmetry kept. That narrowed the gap by 0.01 eV.", "At each structure's end our DFT code searched for a lower electronic state, with the net spin free. The atoms were held in that search, so it can miss a state that is lower only once they have moved. For the states that count it found none more than 0.03 eV lower.", "With r²SCAN, VASP also relaxed the states that are stable or nearly so in a larger supercell, of 252 atoms whose images lie 15.1 Å apart, and corrected them likewise. That changed their energies by 0.00 eV at +1. HSE06 wasn't run in that cell, and its energies at those charges are given the same changes. Any other charge takes the change of the nearest one that was repeated.", "As the Fermi level rises through the gap, the defect's charge goes from +1 to 0. (+1/0) is shallow: no deeper state of its electron was found, and a hydrogen-like model with a calculated band mass of 0.54 free-electron masses binds it by under 0.01 eV. No negative state was found to be stable in the gap.", "Counting from the valence-band top, the study from r²SCAN's energies, in HSE06's gap of 3.77 eV on r²SCAN's structure, has (+1/0) shallow, under 0.01 eV from the conduction-band bottom by a hydrogen-like model.", "At a charge of +1, it has 4 O at 1.62 to 1.67 Å, where Bi had 5 O at 2.12 to 2.57 Å (of which 2 O are now 3.78 to 3.90 Å away), and lies 1.8 Å off the site.", "The defect's own relaxation in HSE06 gained 0.21 eV at +1, 0.07 eV at 0 and 0.07 eV at −1.", "These further numbers aren't settled. Another state at a charge of 0 isn't counted, since some of the charge is in a band. If it is counted, then by HSE06's own states, at +1, 0 and −1, (+1/0) lies 0.43 eV inside the conduction band. The energy of so spread an electron depends on the cell. At its one k-point, the perfect crystal's lowest empty level lies 0.36 eV above the conduction-band bottom, and the electron gains up to 0.08 eV by exchange with itself.", "A shallow level's depth isn't the hybrid's own, since the model takes the mass and permittivity that the study in r²SCAN used. In such a compound of Bi and Ta, HSE06's gap may be too wide as well as too narrow, and the levels' depths err with it."], "on DD-RSH-CAM": ["Our DFT code then relaxed the perfect cell and four of the defect's structures in DD-RSH-CAM, on the same lattice. The perfect cell's atoms moved by up to 0.13 Å, which gained 1.06 eV, and the defect's structures were given the same moves beforehand. The valence-band top and the gap of 4.43 eV are DD-RSH-CAM's by our DFT code for the crystal's own cell, whose atoms were relaxed likewise, but on a k-mesh and with its symmetry kept. That narrowed the gap by 0.03 eV. DD-RSH-CAM's share of exact exchange falls from 100% at short range to 19% at long range, which is the inverse of the crystal's electronic permittivity, and is half way between at 0.3 Å. Where a band edge is made of d levels whose shell isn't full, DD-RSH-CAM's gap can be far too wide: by 1 to 3 eV in the monoxides from MnO to NiO (Liu et al., 2020, J. Phys.: Condens. Matter 32, 015502). In our tests it is 0.7 eV too wide in TiO₂, whose shell is empty, and in LiCoO₂, whose cobalt has no moment, it is 6.5 eV where HSE06 gives 4.2.", "At each structure's end our DFT code searched for a lower electronic state, with the net spin free. The atoms were held in that search, so it can miss a state that is lower only once they have moved. For the states that count it found none more than 0.03 eV lower.", "With r²SCAN, VASP also relaxed the states that are stable or nearly so in a larger supercell, of 252 atoms whose images lie 15.1 Å apart, and corrected them likewise. That changed their energies by 0.00 eV at +1. DD-RSH-CAM wasn't run in that cell, and its energies at those charges are given the same changes. Any other charge takes the change of the nearest one that was repeated.", "As the Fermi level rises through the gap, the defect's charge goes from +1 to 0. (+1/0) is shallow: no deeper state of its electron was found, and a hydrogen-like model with a calculated band mass of 0.54 free-electron masses binds it by under 0.01 eV. No negative state was found to be stable in the gap (though the crossing (+1/−1) lies only 0.42 eV inside the conduction band).", "Counting from the valence-band top, the study from r²SCAN's energies, in HSE06's gap of 3.8 eV, has (+1/0) shallow, under 0.01 eV from the conduction-band bottom by a hydrogen-like model.", "At a charge of +1, it has 4 O at 1.61 to 1.65 Å, where Bi had 4 O at 2.09 to 2.32 Å (of which 1 O is now 3.96 Å away), and lies 1.9 Å off the site.", "The defect's own relaxation in DD-RSH-CAM gained 0.75 eV at +1, 0.21 eV at 0 and 0.18 eV at −1.", "These further numbers aren't settled. Another state at a charge of 0 isn't counted, since some of the charge is in a band. If it is counted, then by DD-RSH-CAM's own states, at +1, 0 and −1, (+1/0) lies 0.19 eV inside the conduction band. The energy of so spread an electron depends on the cell. At its one k-point, the perfect crystal's lowest empty level lies 0.37 eV above the conduction-band bottom, and the electron gains up to 0.30 eV by exchange with itself.", "A shallow level's depth isn't the hybrid's own, since the model takes the mass and permittivity that the study in r²SCAN used."]}, "run_times": ["HSE06 single point, with a search for lower states, in our DFT code (112 atoms): 852 s on 8 vCPUs (AMD EPYC).", "HSE06 relaxation, with a search for lower states, in our DFT code, 5 runs (112 atoms): 1,200 to 6,948 s each on 8 vCPUs (AMD EPYC, Intel Xeon).", "HSE06 band edges of the host in our DFT code (28 atoms): 61 s on 16 vCPUs (AMD EPYC).", "HSE06 relaxation of the host's own cell in our DFT code (28 atoms): 318 s on 8 vCPUs (AMD EPYC).", "HSE06 band edges of the host in our DFT code (28 atoms): 111 s on 8 vCPUs (AMD EPYC).", "DD-RSH-CAM single point, with a search for lower states, in our DFT code (112 atoms): 1,713 s on 8 vCPUs (AMD EPYC).", "DD-RSH-CAM relaxation, with a search for lower states, in our DFT code, 5 runs (112 atoms): 2,359 to 19,256 s each on 8 vCPUs (AMD EPYC, Intel Xeon).", "DD-RSH-CAM band edges of the host in our DFT code (28 atoms): 129 s on 16 vCPUs (AMD EPYC).", "DD-RSH-CAM relaxation of the host's own cell in our DFT code (28 atoms): 524 s on 8 vCPUs (AMD EPYC).", "DD-RSH-CAM band edges of the host in our DFT code (28 atoms): 783 s on 8 vCPUs (Intel Xeon).", "HSE06 single point of a reference in our DFT code, 2 runs (2 atoms): 11 to 30 s each on 8 vCPUs (AMD EPYC).", "r²SCAN single point, with a search for lower states, in our DFT code, 2 runs (112 atoms): 161 to 195 s each on 8 vCPUs (AMD EPYC, Intel Xeon).", "r²SCAN single point of a reference in our DFT code, 2 runs (2 atoms): 3 to 5 s each on 8 vCPUs (AMD EPYC)."]}